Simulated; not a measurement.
{"formula": "Sc6InP2S3", "space_group": "C2/m", "property": "orbital make-up of the electronic states", "method": {"name": "r²SCAN, with Löwdin's projections of the states", "program": "our DFT code", "known_error": "In our tests on 61 crystals, our DFT code and VASP agreed within 0.05 eV on a centre and 1 point on a share nine times in ten, but another choice of orbitals often changes a share by 10 to 60% of itself, and typically moves a centre by 0.1 eV, or by 0.3 for an early metal's d and 0.7 for a metal's p."}, "notes": ["Our DFT code projects the states on free atoms' orbitals, made orthogonal by Löwdin's method, and our own script averages over energy, so counts and shares are approximate.", "A shell's centre is the mean energy of the middle 80% of its filled states, over all its element's atoms, and its marks are the means around their 10% and 90% points. Its count includes its share of the bonds, so a formally empty shell has one too.", "Energies are from the Fermi level, and states are counted down to −17 eV. A shell may have gaps between its marks, so its centre is a mean and needn't be a level. Weight in a distant band can pull a mark far out, and the centre too.", "Densities of states are of both spins, and are converged to about 5%, except beside narrow peaks and in dips. Those at the Fermi level are averaged over about 0.1 eV, so beside a steep edge they take in its tail.", "The rest of the states lies in shells that aren't named, such as most elements' outer s, or in no orbital, as between the atoms. Most metals' empty p shells aren't projected on, so their neighbours' counts and shares take in part of that weight.", "The d shell of Sc is wide enough to take in part of the neighbours' states, so its weight in the filled states and at the Fermi level can be too high.", "These states are calculated without spin–orbit coupling, which would split In 5p."], "structure": {"cell": {"a": 16.6, "b": 3.716, "c": 7.72, "beta": 103.86}, "sites": [["Sc", "4i", 0.1717, 0, 0.5763], ["Sc", "4i", 0.1737, 0, 0.0949], ["Sc", "4i", 0.499, 0, 0.7263], ["In", "2a", 0, 0, 0], ["P", "4i", 0.3333, 0, 0.666], ["S", "2c", 0, 0, 0.5], ["S", "4i", 0.3329, 0, 0.1701]], "relaxed_in": "r²SCAN", "starting_structure": "a calculated one from the Alexandria database"}, "values": {"filled_shells": {"Sc 3d": {"electrons_per_atom": 1.9, "centre_eV": -3.02, "lower_mark_eV": null, "upper_mark_eV": -0.5}, "In 5s": {"electrons_per_atom": 1.3, "centre_eV": -5.78, "lower_mark_eV": -7.1, "upper_mark_eV": -4.0}, "In 5p": {"electrons_per_atom": 2.5, "centre_eV": -1.68, "lower_mark_eV": -5.9, "upper_mark_eV": -0.4}, "P 3p": {"electrons_per_atom": 4.1, "centre_eV": -3.42, "lower_mark_eV": -5.1, "upper_mark_eV": -2.4}, "S 3p": {"electrons_per_atom": 4.8, "centre_eV": -5.14, "lower_mark_eV": -6.3, "upper_mark_eV": -3.8}}, "states_at_the_fermi_level_per_eV_per_atom": 0.34, "mean_states_per_eV_per_atom_in_ranges_from_the_fermi_level": {"−1.5 to 0 eV": 0.36, "−0.3 to 0 eV": 0.29, "0 to 0.3 eV": 0.36, "0 to 1.5 eV": 0.65}, "shares_at_the_fermi_level_percent": {"Sc 3d": 75, "In 5p": 11, "S 3p": 5, "P 3p": 3, "the rest": 6}, "states_at_the_fermi_level_per_eV_per_atom_of_its_element": {"Sc 3d": 0.51, "In 5s": 0.005, "In 5p": 0.45, "P 3p": 0.064, "S 3p": 0.061}}, "ground_state": {"method": "r²SCAN", "program": "our DFT code", "energy_above_hull_meV_per_atom": 102, "magnetic_order": "none"}, "notes_on_the_results": {"notes": ["Part of Sc 3d lies far down, among the s bands, which pull its lower mark down to −8.2 eV, so that isn't given as a value.", "Within 1.5 eV of the Fermi level the density of states, per eV and atom and averaged over about 0.1 eV, is highest (1.14) at the upper end of that range. Within 1.5 eV of the Fermi level it is lowest (0.11) at the lower end of that range."]}, "run_times": {"this_property": ["Our DFT code, r²SCAN single point with density of states (12 atoms, 500 k-points, 2,916-point k-mesh for the density of states): 79 s on 16 vCPUs (AMD EPYC)."]}}